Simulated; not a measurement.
{"formula": "BaGa2SiSe6", "space_group": "P1", "property": "second-order optical susceptibility", "method": {"name": "r²SCAN perturbation theory to third order, for the electrons at low frequency with the ions held, on the structure from r²SCAN+rVV10", "program": "The DFT code, with our own scripts for the figures over directions", "known_error": "In our tests on 17 crystals with gaps over 1.5 eV in r²SCAN, a main entry was typically 15% from the one measured with infrared light and at worst 3 times it, in NaNO₂, and small entries were far rougher."}, "notes": ["The response has local fields but no excitons, and keeps r²SCAN's own gap, which is about 2.6 eV on its k-mesh, though a mesh can miss the band edges.", "d is half of χ⁽²⁾, in Voigt's notation with x along a and y in the plane of a and b. Symmetry, and Kleinman's at low frequency, gives the entries that aren't listed, and all change sign in the inverted crystal.", "A powder's d is Kurtz and Perry's root mean square over orientations, which ignores phase matching. The largest d is a size, without its sign.", "Miller's ratio is the powder's d over the cube of the mean linear susceptibility.", "The remaining notes are on the crystal's structure and ground state.", "The gap in r²SCAN+rVV10 is typically 20 to 30% too narrow, by our tests."], "values": {"powder_d_pm_per_V": 20.9, "largest_d_with_pump_and_harmonic_polarised_alike_pm_per_V": 31.9, "light_polarised_for_that_d": "at θ = 82° from z and φ = −164° from x", "d_pm_per_V": {"d11": 24.3, "d23": -17.3, "d33": 15.9, "d22": 14.7, "d16": 14.5, "d12": -12.7, "d31": -5.91, "d14": -4.83, "d32": 4.83, "d13": -4.37}, "refractive_indices_for_light_polarised": {"at θ = 52° from z and φ = −163° from x": 2.463, "at θ = 61° from z and φ = −47° from x": 2.468, "at θ = 51° from z and φ = 69° from x": 2.554}, "miller_ratio_pm_per_V": 0.146}, "structure": {"cell": {"a": 6.411, "b": 6.518, "c": 6.644, "alpha": 98.99, "beta": 103.7, "gamma": 98.1}, "sites": [["Ba", "1a", 0, 0, 0], ["Ga", "1a", 0.5352, 0.395, 0.8318], ["Ga", "1a", 0.7988, 0.5354, 0.423], ["Si", "1a", 0.3809, 0.8255, 0.5637], ["Se", "1a", 0.1252, 0.5983, 0.2958], ["Se", "1a", 0.244, 0.131, 0.5821], ["Se", "1a", 0.4367, 0.7412, 0.8892], ["Se", "1a", 0.5724, 0.2576, 0.1487], ["Se", "1a", 0.6999, 0.8804, 0.4719], ["Se", "1a", 0.8844, 0.4487, 0.7651]], "relaxed_in": "r²SCAN+rVV10", "starting_structure": "a calculated one from the Materials Project"}, "ground_state": {"method": "r²SCAN+rVV10", "program": "dft", "energy_above_hull_meV_per_atom": 0, "magnetic_order": "none"}, "run_times": {"this_property": ["r²SCAN DFPT Raman tensors and χ⁽²⁾ with their ground state (10 atoms, 4×4×4 k-mesh, further k-points of its own for the field's response): 11 min on 16 vCPUs (AMD EPYC)."]}}